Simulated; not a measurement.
{"material": "amorphous SiO₂/largely crystalline HfO₂ with an oxide layer of 50% Ce and 50% Mg", "family": "dipole layers between amorphous silica and largely crystalline hafnia", "design": {"dopant": "Ce", "codopant": "Mg", "share": 50}, "added_cations_1e14_per_cm2": {"Ce": 3.63, "Mg": 3.63}, "method": "Learned potentials made this structure. NEP89 quenched the two films, and PET-MAD relaxed them, and then, with every mass set to 25 u, melted the middle of the stack at 5000 K, held it at 3200 K for 4.5 ps, cooled it to 1400 K in 9 ps and then to 100 K, and relaxed it. r²SCAN at 500 eV (PAW, Γ point, dipole correction) then relaxed it for up to 12 steps, towards 0.12 eV/Å. Atoms tagged 0 stayed where the potentials put them, and those tagged 2 moved as one body. The undoped stacks' and crystalline oxides' values were calculated beforehand in the DFT code, with the same PAW files. A threshold shift is the vacuum step of a blank, which is the same stack with a layer of HfO₂, less this stack's.", "check_against_measurements": "This method missed its check: for six elements, differences between mean shifts were 0.32 V off, where 0.25 was allowed and predicting no change gives 0.44. That supports a large change's direction, and not its size. The other quantities are unchecked. No measured shift was compared for Ce.", "limits": "There is no silicon channel, gate metal or fixed charge, and the layer was put at the interface by hand. The potentials have no explicit long-range electrostatics. PET-MAD's energies favour large dipoles more than r²SCAN's do, so it probably exaggerates differences between layers. The slab's free faces can set its gap. The melt's height is fixed by an assumed volume for each oxide, which the added thickness mostly repeats.", "note": "This is one small glass. Its step scatters from glass to glass by 0.6 to 1.2 V, depending on the layer, so only the mean of many is a prediction. A state's shares are as the DFT code divides it among the atoms, and another division would give other shares.", "zero_of_the_shifts": "The blank only adds HfO₂ to HfO₂, which should shift nothing, yet its vacuum step lies 0.26 ± 0.05 V from that of the stack with no layer, for an unknown cause. So the zero of these shifts is unsure by about that much, and those from the blank were mostly more negative than the measured ones.", "threshold_shift_of_all_cells_V": {"mean": -0.422, "standard_error": 0.064, "cells": 125, "mean_from_the_stack_with_no_layer": -0.147}, "r2SCAN": {"vacuum_step_hafnia_less_silica_eV": -1.708, "slab_gap_eV": 1.863, "highest_filled_state_shares": {"Si": 0.01, "O": 0.92, "Hf": 0.01, "Ce": 0.05, "Mg": 0.01}, "lowest_empty_state_shares": {"Si": 0.0, "O": 0.05, "Hf": 0.01, "Ce": 0.94, "Mg": 0.0}, "threshold_shift_V": 0.234, "largest_force_left_eV_per_angstrom": 0.103, "dopants": {"Ce": {"effective_coordination_number": 4.7, "oxygen_bond_angstrom": 2.193, "share_of_its_oxygens_on_Si": 0.11, "share_of_its_oxygens_on_Hf": 0.79}, "Mg": {"effective_coordination_number": 4.2, "oxygen_bond_angstrom": 2.014, "share_of_its_oxygens_on_Si": 0.38, "share_of_its_oxygens_on_Hf": 0.54}}, "Si_O_Si_bridges": 44, "oxygens_on_one_Si": 8, "O_O_bonds": 0}, "structure_from_the_learned_potentials": {"cell_angstrom": [10.5, 10.5, 29.0], "elements": "Si Si O O O O O Si O O Si O O O Si O O O Si O O Si Si O O O O Si O O O O Si O Si O Si O Si O O O O O Si O Si Si Si O O Si Si O O O O O O Si O O O O O Si O Si Si O Si O O O O Hf O Hf Hf Hf O O O O O O Hf Hf Hf O O O Hf Hf Hf O O O O O Hf O O O O Hf Hf O O Hf O Hf O O O Hf Hf O O O Hf Hf O O Hf O Hf Hf O Hf O Hf O O O O O O O O O O O O O Ce Mg O O O O Ce O Mg O Mg Ce O O Ce O O Mg O", "tags": "00011101010000001100100100011011000111101101111110000000010110110001011022212212211211211212211211212222111122221212121212111122212211111111222211111111111111111111", "positions_angstrom": [[7.484, 8.54, 6.415], [7.099, 0.85, 6.403], [1.597, 6.34, 6.072], [6.047, 10.22, 12.44], [5.645, 4.304, 12.333], [10.122, 8.252, 11.266], [4.735, 9.194, 9.081], [2.478, 0.017, 11.253], [6.748, 2.186, 5.537], [7.131, 2.832, 17.468], [2.865, 2.581, 6.54], [6.34, 3.605, 7.647], [8.898, 7.745, 6.461], [1.711, 3.65, 6.103], [1.023, 4.974, 6.714], [5.766, 0.5, 7.303], [2.672, 4.648, 12.519], [7.26, 3.19, 14.013], [5.43, 6.338, 6.178], [4.28, 2.982, 5.9], [6.903, 2.044, 11.644], [6.027, 9.98, 8.553], [9.657, 0.68, 8.233], [9.708, 2.653, 11.717], [5.428, 6.012, 7.793], [2.886, 7.628, 8.029], [1.308, 4.886, 8.316], [5.848, 5.639, 11.403], [1.689, 6.069, 10.543], [9.919, 5.189, 6.522], [6.708, 0.161, 9.846], [3.722, 5.305, 14.875], [6.574, 5.019, 8.43], [10.076, 2.051, 9.028], [5.82, 3.424, 6.106], [1.404, 3.045, 10.362], [7.065, 0.468, 11.379], [6.777, 6.68, 12.131], [3.047, 5.236, 11.074], [6.456, 7.503, 5.749], [3.161, 1.243, 10.425], [9.928, 4.684, 10.017], [7.07, 8.876, 7.963], [4.326, 6.236, 11.139], [6.192, 2.898, 12.843], [6.449, 5.003, 10.014], [2.381, 4.845, 14.102], [4.788, 0.34, 13.341], [9.93, 9.768, 10.885], [3.097, 2.569, 8.139], [2.08, 8.963, 5.943], [1.762, 10.338, 6.774], [2.645, 7.499, 6.425], [8.332, 1.097, 7.423], [2.472, 10.2, 8.217], [7.482, 9.965, 5.603], [10.321, 6.966, 8.473], [2.603, 9.074, 10.483], [4.007, 6.961, 5.735], [0.518, 5.75, 9.425], [4.876, 10.279, 14.869], [2.395, 1.121, 6.019], [9.62, 9.989, 9.322], [3.649, 4.003, 10.177], [0.201, 0.15, 7.103], [9.241, 6.435, 7.352], [7.943, 5.784, 8.043], [10.288, 3.081, 10.318], [3.154, 8.936, 8.951], [0.805, 0.171, 11.434], [2.818, 2.69, 9.725], [5.884, 4.93, 5.451], [5.622, 4.051, 21.533], [5.625, 7.552, 21.526], [8.15, 0.558, 21.727], [5.989, 7.582, 19.324], [8.147, 7.556, 21.724], [4.366, 0.551, 23.11], [4.672, 0.409, 19.529], [9.616, 4.054, 23.122], [2.896, 7.548, 21.717], [7.389, 9.048, 19.995], [2.278, 7.822, 17.373], [0.375, 0.564, 21.529], [6.976, 8.032, 17.612], [1.634, 5.855, 19.873], [4.367, 4.049, 23.116], [5.001, 5.96, 16.207], [0.813, 0.542, 18.429], [5.656, 2.303, 23.49], [7.082, 2.172, 19.932], [0.371, 4.052, 21.539], [9.616, 7.554, 23.111], [9.44, 10.172, 15.494], [7.935, 1.243, 18.372], [3.216, 2.297, 23.545], [6.545, 5.436, 17.494], [7.764, 8.903, 15.086], [0.407, 9.306, 23.473], [4.326, 4.025, 17.31], [1.784, 9.302, 22.006], [0.374, 7.55, 21.528], [2.9, 0.554, 21.72], [3.217, 9.299, 23.531], [5.987, 0.159, 18.085], [0.452, 4.273, 19.353], [9.548, 8.564, 19.874], [1.696, 3.496, 14.688], [8.466, 5.809, 23.544], [9.619, 0.555, 23.114], [5.626, 0.562, 21.531], [1.78, 2.302, 22.019], [1.253, 9.168, 19.779], [5.655, 9.302, 23.478], [1.746, 1.659, 16.749], [7.032, 5.804, 22.015], [2.942, 2.754, 17.984], [8.147, 4.055, 21.736], [0.448, 9.886, 16.77], [3.217, 5.804, 23.542], [2.721, 7.537, 19.194], [7.034, 9.306, 22.014], [9.225, 4.761, 18.679], [8.641, 0.023, 11.661], [6.294, 9.426, 16.325], [4.332, 2.429, 19.462], [4.364, 7.549, 23.105], [1.779, 5.799, 22.018], [8.468, 9.305, 23.542], [0.347, 3.045, 16.044], [0.406, 5.806, 23.49], [7.032, 2.305, 22.021], [1.477, 2.43, 19.617], [4.971, 1.951, 13.37], [4.285, 8.902, 19.639], [3.325, 10.48, 12.654], [6.927, 5.935, 19.959], [4.377, 6.466, 18.722], [10.128, 9.749, 13.745], [9.846, 1.985, 17.778], [8.468, 2.304, 23.549], [5.655, 5.803, 23.482], [0.408, 2.301, 23.493], [2.896, 4.05, 21.733], [9.741, 1.64, 14.892], [8.496, 6.081, 17.117], [8.117, 4.961, 14.133], [9.45, 10.371, 19.056], [7.779, 0.55, 16.372], [9.17, 4.26, 15.768], [2.994, 0.49, 18.425], [0.331, 7.574, 13.248], [9.091, 6.669, 13.896], [7.293, 7.502, 13.759], [9.652, 7.457, 18.38], [10.018, 1.201, 12.904], [2.757, 9.319, 15.989], [1.242, 5.983, 14.226], [4.76, 8.001, 16.165], [5.971, 3.967, 18.982], [2.056, 8.584, 14.378], [1.38, 4.115, 17.578], [7.918, 2.536, 15.69], [6.665, 6.072, 15.079]]}, "structure_after_r2SCAN": {"cell_angstrom": [10.5, 10.5, 29.0], "elements": "Si Si O O O O O Si O O Si O O O Si O O O Si O O Si Si O O O O Si O O O O Si O Si O Si O Si O O O O O Si O Si Si Si O O Si Si O O O O O O Si O O O O O Si O Si Si O Si O O O O Hf O Hf Hf Hf O O O O O O Hf Hf Hf O O O Hf Hf Hf O O O O O Hf O O O O Hf Hf O O Hf O Hf O O O Hf Hf O O O Hf Hf O O Hf O Hf Hf O Hf O Hf O O O O O O O O O O O O O Ce Mg O O O O Ce O Mg O Mg Ce O O Ce O O Mg O", "tags": "00011101010000001100100100011011000111101101111110000000010110110001011022212212211211211212211211212222111122221212121212111122212211111111222211111111111111111111", "positions_angstrom": [[7.484, 8.54, 6.415], [7.099, 0.85, 6.403], [1.597, 6.34, 6.072], [5.951, 10.216, 12.398], [5.522, 4.271, 12.297], [10.017, 8.206, 11.238], [4.735, 9.194, 9.081], [2.405, -0.0, 11.227], [6.748, 2.186, 5.537], [6.987, 2.708, 17.376], [2.865, 2.581, 6.54], [6.34, 3.605, 7.647], [8.898, 7.745, 6.461], [1.711, 3.65, 6.103], [1.023, 4.974, 6.714], [5.766, 0.5, 7.303], [2.602, 4.732, 12.518], [7.1, 3.14, 13.982], [5.43, 6.338, 6.178], [4.28, 2.982, 5.9], [6.825, 2.038, 11.617], [6.027, 9.98, 8.553], [9.657, 0.68, 8.233], [9.667, 2.652, 11.703], [5.428, 6.012, 7.793], [2.886, 7.628, 8.029], [1.308, 4.886, 8.316], [5.813, 5.587, 11.376], [1.68, 6.097, 10.522], [9.919, 5.189, 6.522], [6.701, 0.172, 9.834], [3.546, 5.279, 14.915], [6.574, 5.019, 8.43], [10.076, 2.051, 9.028], [5.82, 3.424, 6.106], [1.383, 3.05, 10.372], [7.007, 0.464, 11.371], [6.828, 6.524, 12.141], [3.027, 5.263, 11.066], [6.456, 7.503, 5.749], [3.111, 1.232, 10.429], [9.922, 4.689, 10.015], [7.07, 8.876, 7.963], [4.321, 6.251, 11.125], [6.059, 2.863, 12.796], [6.432, 4.958, 10.007], [2.248, 4.791, 14.096], [4.68, 0.327, 13.282], [9.858, 9.732, 10.875], [3.097, 2.569, 8.139], [2.08, 8.963, 5.943], [1.762, 10.338, 6.774], [2.645, 7.499, 6.425], [8.332, 1.097, 7.423], [2.472, 10.2, 8.217], [7.482, 9.965, 5.603], [10.321, 6.966, 8.473], [2.574, 9.06, 10.47], [4.007, 6.961, 5.735], [0.511, 5.753, 9.414], [4.757, 10.29, 14.812], [2.395, 1.121, 6.019], [9.577, 9.987, 9.317], [3.614, 4.01, 10.189], [0.201, 0.15, 7.103], [9.241, 6.435, 7.352], [7.943, 5.784, 8.043], [10.272, 3.082, 10.313], [3.154, 8.936, 8.951], [0.734, 0.131, 11.405], [2.795, 2.69, 9.723], [5.884, 4.93, 5.451], [5.425, 3.916, 21.387], [5.428, 7.416, 21.38], [7.953, 0.422, 21.581], [5.8, 7.49, 19.193], [7.95, 7.42, 21.578], [4.169, 0.416, 22.964], [4.474, 0.268, 19.413], [9.418, 3.918, 22.976], [2.699, 7.413, 21.571], [7.209, 8.924, 19.837], [2.046, 7.754, 17.207], [0.178, 0.429, 21.383], [6.724, 7.871, 17.426], [1.468, 5.726, 19.713], [4.17, 3.914, 22.97], [4.841, 5.965, 16.21], [0.654, 0.44, 18.32], [5.459, 2.168, 23.344], [6.912, 2.038, 19.811], [0.174, 3.916, 21.393], [9.419, 7.419, 22.965], [9.291, 10.099, 15.388], [7.798, 1.118, 18.288], [3.019, 2.162, 23.399], [6.434, 5.268, 17.332], [7.592, 8.908, 14.969], [0.21, 9.171, 23.327], [4.162, 3.908, 17.26], [1.587, 9.167, 21.86], [0.177, 7.415, 21.382], [2.703, 0.419, 21.574], [3.02, 9.164, 23.385], [5.815, 0.032, 17.988], [0.263, 4.137, 19.204], [9.373, 8.449, 19.75], [1.62, 3.366, 14.575], [8.269, 5.674, 23.398], [9.422, 0.42, 22.968], [5.43, 0.426, 21.385], [1.583, 2.166, 21.873], [1.087, 9.03, 19.631], [5.458, 9.167, 23.332], [1.568, 1.556, 16.623], [6.835, 5.668, 21.869], [2.788, 2.614, 17.87], [7.95, 3.919, 21.59], [0.288, 9.792, 16.647], [3.02, 5.669, 23.396], [2.509, 7.426, 19.007], [6.837, 9.171, 21.868], [9.087, 4.723, 18.506], [8.576, 0.002, 11.667], [6.12, 9.385, 16.222], [4.165, 2.266, 19.345], [4.168, 7.413, 22.959], [1.582, 5.663, 21.872], [8.272, 9.17, 23.396], [0.229, 2.987, 15.918], [0.209, 5.671, 23.344], [6.835, 2.17, 21.875], [1.327, 2.292, 19.496], [4.814, 1.938, 13.28], [4.081, 8.753, 19.516], [3.209, 10.448, 12.652], [6.676, 5.815, 19.812], [4.215, 6.433, 18.378], [10.089, 9.64, 13.698], [9.703, 1.936, 17.732], [8.271, 2.169, 23.403], [5.458, 5.668, 23.336], [0.211, 2.166, 23.346], [2.699, 3.915, 21.587], [9.608, 1.558, 14.817], [8.335, 6.007, 16.889], [7.913, 4.929, 14.002], [9.294, 10.255, 18.93], [7.646, 0.475, 16.306], [9.032, 4.169, 15.638], [2.825, 0.338, 18.256], [0.212, 7.435, 13.206], [8.964, 6.646, 14.057], [7.181, 7.473, 13.733], [9.431, 7.41, 18.225], [9.98, 1.178, 12.858], [2.573, 9.242, 15.792], [1.02, 5.825, 14.291], [4.532, 8.024, 16.023], [5.823, 3.823, 18.836], [2.019, 8.371, 14.161], [1.242, 4.005, 17.463], [7.8, 2.469, 15.623], [6.504, 6.076, 15.019]]}, "run_times": ["melt and quench of 2 cells with the learned potential PET-MAD, 64 runs (164 atoms): 2,116 to 5,305 s each on 4 vCPUs (AMD EPYC, Intel Xeon).", "r²SCAN relaxation, 128 runs (164 atoms): 418 to 20,547 s each on 16 vCPUs (AMD EPYC, Intel Xeon).", "HSE06 single point, 4 runs (164 atoms): 503 to 865 s each on 16 vCPUs (AMD EPYC, Intel Xeon)."]}